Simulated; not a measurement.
{"material": "Rh on Ga₂AsSb(001)", "family": "semiconductors under one contact", "design": {"semiconductor": "Ga2AsSb", "face": "(001)", "contact": "Rh"}, "name": "Rh on Ga₂AsSb(001)", "semiconductor": "Ga2AsSb", "semiconductor_face": "(001)", "contact": "Rh", "contact_structure": "fcc", "contact_space_group": "Fm-3m", "spin": "none, so any magnetic order is left out", "terminating_element": null, "segregated_element": null, "method": "Periodic cells of alternating semiconductor and contact, each with two interfaces and its own orientation of the contact, which takes the strain. The learned potential PET-MAD chose each cell's endings and arrangement. Our DFT code then relaxed all but the semiconductor's middle in r²SCAN (PAW, 480 eV). A barrier joins r²SCAN's Fermi level to the bulk's HSE06 band edges through the electrostatic potential in that middle, with spin–orbit coupling in the valence edge. It and the interface energy are means of the cell's two interfaces. The interface energy is against the bulk semiconductor and the strained contact, whose strain energy is the learned potential's, at the chemical potentials given, which are in the middle of any range that is left free, and against the pure element for any added atoms. That with no reservoir has each cell at the potentials that favour it least, of those that the two crystals allow with the difference between the two mixed elements held as given. A relaxation has settled once its forces are under 0.12 eV/Å and the next step promises under 0.03 eV, or once they are under 0.35 eV/Å and two steps have gained under 0.03 eV.", "check_against_measurements": {"summary": "The calculated electron barriers were compared with 84 published values, for cleanly laid metals and a few silicides on 16 semiconductors, and their difference between two semiconductors under one contact was 0.42 eV off (root mean square), or 0.38 eV without two partly finished cases. Diamond, SiC, GaN and ZnO were then set aside, as their barriers had been 0.6 to 1.2 eV off in separate checks of changing the contact, and on the other eleven it was 0.30 eV off, against 0.58 eV for predicting none, with barriers that were 0.16 eV too low on average, and nearly 0.4 eV on ZnS, ZnTe and CdTe. The difference between two contacts on one III–V crystal was worse than predicting none, and so was that between two nitrides or other such compounds on Si or Ge. On Ge, counting a later comparison, six of the seven contacts that were calculated under 0.35 eV measure 0.49 to 0.60. The ordered alloys, InAs, GaSb, AlSb, AlP, BP, BAs, BeTe, CdSe, the polar faces of CdS, compound contacts on any of these but Si and Ge, hole barriers, interface energies and the effect of changing the face are unchecked.", "properties": {"electron barrier": {"bar": "missed, with an error in a change of 0.42 eV, against a bar of 0.40 and 1.50 for predicting no change, once two partly finished cases are counted", "least_change_taken_as_resolved": "0.45 eV"}}, "failed": {"a barrier's change between two contacts on one III–V crystal": "an error in a change of 0.22 eV, against a bar of 0.40 and 0.17 for predicting no change", "a barrier's change between two nitrides or other such compounds on Si or Ge": "an error in a change of 0.36 eV, against a bar of 0.40 and 0.26 for predicting no change"}}, "notes": ["arsenic's chemical potential is against its layers as r²SCAN relaxed them, which lie much further apart than in grey arsenic", "every interface is clean and at 0 K; the search lets the outer 3 to 4 Å of each crystal mix, which for a reactive metal can take up most or all of the contact, as that may be only 11 Å thick", "the search is short and can miss the lowest arrangement, and the barriers have no image lowering or band bending", "the k-mesh is shifted to leave out the zone's centre, so states at a band's very edge aren't sampled; a negative barrier means that the Fermi level lies in the band, and its size is rough", "VASP supplied the band edges' small steps from the k-mesh to the true extrema, and the spin–orbit shift", "the two mixed elements' chemical potentials differ as the energies of formation of GaAs and GaSb do, or as nearly as the contact allows", "Ga₂AsSb is an ordered crystal, which stands for the alloy with equal parts", "a parent compound's calculated gap is 0.2 to 0.4 eV too narrow, so this crystal's is probably narrower than the real alloy's"], "caution": "Some of these results are doubtful; see the notes after them.", "electron_barrier_eV": 0.21, "hole_barrier_eV": 0.2, "hse06_band_gap_eV": 0.41, "interface_energy_J_per_m2": null, "interface_energy_with_no_reservoir_J_per_m2": null, "values_are": "means over the cells", "cells_without_a_result": 0, "barrier_standard_error_eV": 0.08, "barrier_standard_error_is": "from the 0.14 eV by which such a contact's cells usually scatter", "chemical_potentials_against_the_elements_eV": {"Ga": -0.2, "As": -0.63, "Sb": -0.2, "Rh": 0.0}, "cells": [{"contact_face": "(100)", "contact_strains_percent": [-3.6, -3.6], "area_angstrom2": 87.2, "formula": "As23Ga46Rh92Sb21", "electron_barrier_eV": 0.21, "hole_barrier_eV": 0.2, "interface_energy_J_per_m2": null, "rough_electron_barriers_at_the_semiconductors_upper_and_lower_faces_from_the_field_in_its_middle_eV": [0.29, 0.14], "depth_of_the_deepest_atom_whose_bonding_differs_from_the_bulks_angstrom": 4.6, "k_mesh": [4, 4, 1], "largest_force_eV_per_angstrom": 0.077, "relaxation_settled": true, "thickest_mixed_layer_angstrom": 5.7, "contact_atoms": 92, "contact_atoms_over_3.6_angstrom_from_the_semiconductors": 34, "structure_from_the_learned_potential": {"lattice_angstrom": [[4.176, 8.351, 0.0], [-8.351, 4.176, 0.0], [-1.16, -4.098, 38.19]], "species": ["Rh", "Rh", "Rh", "Rh", "Rh", "Rh", "Rh", "Rh", "Rh", "Rh", "Rh", "Rh", "Rh", "Ga", "As", "As", "Ga", "Ga", "Ga", "Ga", "Rh", "Rh", "Rh", "Rh", "Rh", "Rh", "Ga", "Rh", "Rh", "Rh", "Sb", "Sb", "As", "Sb", "Sb", "Rh", "Rh", "Sb", "Sb", "Rh", "Ga", "Rh", "Ga", "Ga", "Ga", "Ga", "As", "As", "As", "As", "As", "Ga", "Ga", "Ga", "Ga", "Ga", "Sb", "Sb", "Sb", "Sb", "Sb", "Ga", "Ga", "Ga", "Ga", "Ga", "As", "As", "As", "As", "As", "Ga", "Ga", "Ga", "Ga", "Ga", "Sb", "Sb", "Sb", "Sb", "Sb", "Ga", "Ga", "Ga", "Ga", "Ga", "As", "As", "As", "As", "As", "Ga", "Ga", "Ga", "Ga", "Ga", "Sb", "Sb", "Sb", "Sb", "Sb", "Ga", "Ga", "Rh", "Ga", "Rh", "Rh", "As", "Rh", "Rh", "Ga", "Rh", "Rh", "Ga", "As", "As", "Rh", "Rh", "Rh", "Rh", "As", "Rh", "Rh", "Rh", "Rh", "Ga", "Ga", "Ga", "Ga", "Ga", "Rh", "Rh", "Rh", "Rh", "Rh", "Rh", "Rh", "Rh", "Rh", "Rh", "As", "Rh", "Rh", "Rh", "Rh", "Rh", "Rh", "Rh", "Rh", "Rh", "Rh", "Rh", "Rh", "Rh", "Rh", "Rh", "Rh", "Rh", "Rh", "Rh", "Rh", "Rh", "Rh", "Rh", "Rh", "Rh", "Rh", "Rh", "Rh", "Rh", "Rh", "Rh", "Rh", "Rh", "Rh", "Rh", "Rh", "Rh", "Rh", "Rh", "Rh", "Rh"], "cartesian_positions_angstrom": [[-5.954, 4.491, -15.914], [-3.783, 5.808, -15.931], [-2.807, 9.315, -15.874], [-1.509, 7.117, -15.888], [0.763, 8.363, -15.849], [-5.036, 8.044, -15.836], [-1.185, 1.284, -15.775], [2.002, 6.106, -15.774], [-0.206, 4.824, -15.786], [1.11, 2.515, -15.753], [-2.511, 3.542, -15.761], [-4.731, 2.278, -15.742], [-4.05, 11.587, -15.569], [-2.108, 5.454, -14.135], [-0.668, 3.022, -14.111], [-0.858, 8.826, -14.058], [2.42, 7.899, -13.868], [-4.691, 9.719, -13.846], [-7.15, 4.848, -13.775], [-4.697, 6.766, -13.714], [1.558, 4.172, -13.697], [-4.332, 4.224, -13.668], [0.016, 6.619, -13.647], [-2.901, 1.811, -13.552], [-2.422, 10.562, -13.514], [-2.862, 6.288, -11.985], [-2.347, 3.728, -11.916], [2.102, 6.359, -11.81], [-5.977, 6.004, -11.717], [-8.042, 3.89, -11.615], [-2.8, 8.863, -11.484], [-5.443, 3.4, -11.485], [1.526, 4.048, -11.352], [2.12, 9.164, -11.242], [-0.457, 6.713, -10.939], [-0.162, 2.574, -10.585], [-0.368, 9.433, -10.608], [-4.708, 10.579, -9.76], [-4.158, 6.141, -9.796], [-2.012, 4.649, -9.671], [-7.408, 4.935, -9.444], [-2.193, 1.863, -8.504], [-4.098, 3.31, -8.902], [0.128, 3.826, -8.569], [-4.159, 8.363, -8.398], [-0.023, 8.575, -8.43], [-6.058, 4.164, -7.462], [2.098, 4.123, -7.154], [2.209, 7.851, -7.777], [-1.842, 4.323, -7.207], [-2.076, 8.428, -7.133], [-2.109, 10.558, -5.906], [-6.233, 6.164, -5.918], [2.081, 6.266, -5.888], [-2.102, 2.094, -6.023], [-2.093, 6.363, -5.838], [-4.176, 2.088, -4.326], [-4.176, 6.264, -4.326], [-4.176, 10.439, -4.326], [0.0, 2.088, -4.326], [0.0, 6.264, -4.326], [-4.176, 4.176, -2.748], [-4.176, 8.351, -2.748], [0.0, 0.0, -2.748], [0.0, 4.176, -2.748], [0.0, 8.351, -2.748], [-6.264, 4.176, -1.374], [2.088, 4.176, -1.374], [2.088, 8.351, -1.374], [-2.088, 4.176, -1.374], [-2.088, 8.351, -1.374], [-2.088, 10.439, 0.0], [-6.264, 6.264, 0.0], [2.088, 6.264, 0.0], [-2.088, 2.088, 0.0], [-2.088, 6.264, 0.0], [-4.176, 2.088, 1.579], [-4.176, 6.264, 1.579], [-4.176, 10.439, 1.579], [0.0, 2.088, 1.579], [0.0, 6.264, 1.579], [-4.176, 4.176, 3.158], [-4.176, 8.351, 3.158], [0.0, 0.0, 3.158], [0.0, 4.176, 3.158], [0.0, 8.351, 3.158], [-6.264, 4.176, 4.531], [2.088, 4.176, 4.531], [2.088, 8.351, 4.531], [-2.088, 4.176, 4.531], [-2.088, 8.351, 4.531], [-2.079, 10.437, 5.949], [-6.224, 6.284, 5.946], [2.074, 6.266, 5.918], [-1.981, 2.067, 5.811], [-2.087, 6.268, 5.996], [0.158, 10.196, 7.411], [-0.051, 2.546, 7.465], [-4.224, 10.091, 7.524], [-4.19, 6.87, 7.557], [0.03, 6.261, 7.634], [-7.722, 4.236, 8.292], [-4.232, 4.361, 8.573], [-0.322, 8.358, 9.223], [-0.985, 3.905, 10.004], [-3.4, 2.586, 10.051], [-0.697, 1.502, 9.902], [-1.73, 10.157, 10.024], [-6.114, 4.084, 10.085], [-4.446, 10.937, 10.095], [-5.538, 8.664, 10.184], [-4.456, 6.312, 10.153], [0.603, 5.798, 10.169], [-1.85, 6.506, 10.256], [1.786, 8.178, 10.326], [-6.92, 6.226, 10.886], [-3.029, 8.497, 10.954], [-2.366, 4.633, 11.949], [1.479, 3.949, 12.324], [2.114, 6.87, 12.342], [-4.184, 3.114, 12.346], [1.278, 9.42, 12.414], [-8.364, 4.509, 12.326], [-2.384, 10.797, 12.345], [-5.594, 5.132, 12.592], [-0.842, 2.657, 12.64], [-1.195, 8.454, 12.699], [-0.129, 5.845, 12.607], [-3.616, 6.757, 12.66], [-4.58, 9.329, 12.701], [-1.751, 6.472, 14.367], [-2.63, 3.027, 14.435], [-7.449, 6.128, 14.446], [-4.235, 11.104, 14.461], [0.543, 7.763, 14.464], [-0.742, 10.177, 14.494], [-5.238, 7.464, 14.494], [-2.969, 8.783, 14.546], [-1.407, 0.725, 14.579], [-0.373, 4.258, 14.587], [-6.275, 3.931, 14.626], [1.848, 5.534, 14.63], [-3.986, 5.177, 14.672], [1.334, 3.757, 16.496], [0.072, 6.046, 16.495], [-2.16, 4.736, 16.467], [-3.461, 7.018, 16.463], [-4.76, 9.238, 16.497], [2.327, 7.326, 16.494], [1.016, 9.579, 16.427], [-1.2, 8.259, 16.444], [-2.503, 10.52, 16.506], [-7.969, 4.439, 16.531], [-0.896, 2.473, 16.49], [-4.42, 3.458, 16.584], [-5.711, 5.718, 16.538], [1.837, 5.551, 18.457], [0.561, 7.798, 18.438], [-1.683, 6.514, 18.431], [-3.002, 8.74, 18.457], [-4.276, 11.006, 18.46], [-1.389, 0.727, 18.48], [-2.652, 2.972, 18.452], [-0.74, 10.028, 18.433], [-6.195, 3.943, 18.474], [-7.49, 6.182, 18.478], [-0.401, 4.258, 18.46], [-3.939, 5.245, 18.46], [-5.243, 7.478, 18.473], [2.308, 7.316, 20.457], [1.045, 9.545, 20.411], [-1.2, 8.263, 20.356], [-2.523, 10.517, 20.373], [-7.968, 4.422, 20.421], [-0.896, 2.52, 20.408], [-2.185, 4.779, 20.373], [-4.433, 3.462, 20.412], [-5.722, 5.724, 20.449], [1.385, 3.75, 20.448], [0.069, 6.014, 20.44], [-3.469, 7.004, 20.441], [-4.777, 9.24, 20.47]]}, "structure_relaxed_in_r2scan": {"lattice_angstrom": [[4.176, 8.351, 0.0], [-8.351, 4.176, 0.0], [-1.162, -4.11, 38.219]], "species": ["Rh", "Rh", "Rh", "Rh", "Rh", "Rh", "Rh", "Rh", "Rh", "Rh", "Rh", "Rh", "Rh", "Ga", "As", "As", "Ga", "Ga", "Ga", "Ga", "Rh", "Rh", "Rh", "Rh", "Rh", "Rh", "Ga", "Rh", "Rh", "Rh", "Sb", "Sb", "As", "Sb", "Sb", "Rh", "Rh", "Sb", "Sb", "Rh", "Ga", "Rh", "Ga", "Ga", "Ga", "Ga", "As", "As", "As", "As", "As", "Ga", "Ga", "Ga", "Ga", "Ga", "Sb", "Sb", "Sb", "Sb", "Sb", "Ga", "Ga", "Ga", "Ga", "Ga", "As", "As", "As", "As", "As", "Ga", "Ga", "Ga", "Ga", "Ga", "Sb", "Sb", "Sb", "Sb", "Sb", "Ga", "Ga", "Ga", "Ga", "Ga", "As", "As", "As", "As", "As", "Ga", "Ga", "Ga", "Ga", "Ga", "Sb", "Sb", "Sb", "Sb", "Sb", "Ga", "Ga", "Rh", "Ga", "Rh", "Rh", "As", "Rh", "Rh", "Ga", "Rh", "Rh", "Ga", "As", "As", "Rh", "Rh", "Rh", "Rh", "As", "Rh", "Rh", "Rh", "Rh", "Ga", "Ga", "Ga", "Ga", "Ga", "Rh", "Rh", "Rh", "Rh", "Rh", "Rh", "Rh", "Rh", "Rh", "Rh", "As", "Rh", "Rh", "Rh", "Rh", "Rh", "Rh", "Rh", "Rh", "Rh", "Rh", "Rh", "Rh", "Rh", "Rh", "Rh", "Rh", "Rh", "Rh", "Rh", "Rh", "Rh", "Rh", "Rh", "Rh", "Rh", "Rh", "Rh", "Rh", "Rh", "Rh", "Rh", "Rh", "Rh", "Rh", "Rh", "Rh", "Rh", "Rh", "Rh", "Rh", "Rh"], "cartesian_positions_angstrom": [[-5.978, 4.508, -15.895], [-3.773, 5.806, -15.938], [-2.792, 9.33, -15.885], [-1.502, 7.128, -15.888], [0.775, 8.37, -15.872], [-5.0, 8.045, -15.809], [-1.164, 1.274, -15.786], [2.012, 6.098, -15.787], [-0.212, 4.842, -15.812], [1.123, 2.554, -15.806], [-2.502, 3.544, -15.778], [-4.724, 2.307, -15.77], [-4.045, 11.581, -15.582], [-2.108, 5.48, -14.141], [-0.656, 3.031, -14.162], [-0.821, 8.851, -14.095], [2.399, 7.884, -13.887], [-4.669, 9.706, -13.881], [-7.187, 4.85, -13.781], [-4.701, 6.74, -13.712], [1.557, 4.206, -13.685], [-4.316, 4.202, -13.672], [0.006, 6.646, -13.624], [-2.867, 1.843, -13.526], [-2.408, 10.534, -13.484], [-2.84, 6.264, -11.964], [-2.387, 3.731, -11.891], [2.142, 6.37, -11.79], [-5.999, 5.999, -11.709], [-8.028, 3.888, -11.619], [-2.767, 8.837, -11.492], [-5.451, 3.426, -11.489], [1.552, 4.072, -11.34], [2.129, 9.165, -11.247], [-0.433, 6.734, -10.941], [-0.138, 2.61, -10.578], [-0.353, 9.494, -10.612], [-4.722, 10.628, -9.685], [-4.178, 6.132, -9.793], [-2.048, 4.616, -9.649], [-7.425, 4.926, -9.432], [-2.121, 1.816, -8.512], [-4.062, 3.26, -8.888], [0.065, 3.759, -8.491], [-4.182, 8.372, -8.405], [-0.063, 8.539, -8.456], [-6.041, 4.165, -7.471], [2.083, 4.096, -7.135], [2.14, 7.835, -7.749], [-1.891, 4.332, -7.163], [-2.1, 8.45, -7.138], [-2.109, 10.568, -5.901], [-6.228, 6.144, -5.904], [2.074, 6.234, -5.874], [-2.089, 2.099, -6.02], [-2.094, 6.397, -5.833], [-4.176, 2.088, -4.326], [-4.176, 6.264, -4.326], [-4.176, 10.439, -4.326], [0.0, 2.088, -4.326], [0.0, 6.264, -4.326], [-4.176, 4.176, -2.748], [-4.176, 8.351, -2.748], [0.0, 0.0, -2.748], [0.0, 4.176, -2.748], [0.0, 8.351, -2.748], [-6.264, 4.176, -1.374], [2.088, 4.176, -1.374], [2.088, 8.351, -1.374], [-2.088, 4.176, -1.374], [-2.088, 8.351, -1.374], [-2.088, 10.439, 0.0], [-6.264, 6.264, 0.0], [2.088, 6.264, 0.0], [-2.088, 2.088, 0.0], [-2.088, 6.264, 0.0], [-4.176, 2.088, 1.579], [-4.176, 6.264, 1.579], [-4.176, 10.439, 1.579], [0.0, 2.088, 1.579], [0.0, 6.264, 1.579], [-4.176, 4.176, 3.158], [-4.176, 8.351, 3.158], [0.0, 0.0, 3.158], [0.0, 4.176, 3.158], [0.0, 8.351, 3.158], [-6.264, 4.176, 4.531], [2.088, 4.176, 4.531], [2.088, 8.351, 4.531], [-2.088, 4.176, 4.531], [-2.088, 8.351, 4.531], [-2.088, 10.442, 5.959], [-6.219, 6.28, 5.947], [2.076, 6.261, 5.92], [-1.983, 2.07, 5.804], [-2.077, 6.265, 6.001], [0.158, 10.197, 7.385], [-0.044, 2.549, 7.442], [-4.24, 10.075, 7.536], [-4.189, 6.884, 7.552], [0.034, 6.25, 7.636], [-7.695, 4.235, 8.302], [-4.252, 4.314, 8.54], [-0.303, 8.353, 9.21], [-0.983, 3.916, 9.99], [-3.401, 2.572, 10.058], [-0.667, 1.518, 9.887], [-1.722, 10.151, 9.998], [-6.094, 4.081, 10.088], [-4.503, 10.974, 10.106], [-5.522, 8.665, 10.19], [-4.431, 6.296, 10.106], [0.616, 5.81, 10.184], [-1.841, 6.518, 10.237], [1.779, 8.21, 10.335], [-6.913, 6.203, 10.903], [-3.018, 8.499, 10.959], [-2.367, 4.632, 11.922], [1.463, 3.946, 12.288], [2.111, 6.91, 12.365], [-4.196, 3.129, 12.331], [1.311, 9.469, 12.422], [-8.382, 4.513, 12.318], [-2.376, 10.812, 12.344], [-5.586, 5.161, 12.61], [-0.835, 2.668, 12.663], [-1.185, 8.465, 12.7], [-0.122, 5.834, 12.625], [-3.607, 6.764, 12.665], [-4.597, 9.339, 12.682], [-1.734, 6.49, 14.392], [-2.642, 3.019, 14.458], [-7.468, 6.118, 14.45], [-4.256, 11.101, 14.451], [0.546, 7.776, 14.47], [-0.746, 10.167, 14.49], [-5.256, 7.457, 14.489], [-2.987, 8.784, 14.527], [-1.41, 0.722, 14.589], [-0.386, 4.257, 14.582], [-6.285, 3.934, 14.655], [1.837, 5.529, 14.607], [-3.946, 5.19, 14.657], [1.337, 3.756, 16.493], [0.07, 6.037, 16.498], [-2.164, 4.736, 16.48], [-3.464, 7.013, 16.472], [-4.759, 9.226, 16.5], [2.322, 7.314, 16.486], [1.018, 9.578, 16.449], [-1.206, 8.262, 16.447], [-2.505, 10.514, 16.496], [-7.986, 4.434, 16.552], [-0.899, 2.476, 16.496], [-4.415, 3.461, 16.584], [-5.714, 5.715, 16.519], [1.836, 5.551, 18.455], [0.557, 7.794, 18.446], [-1.687, 6.513, 18.441], [-2.999, 8.745, 18.459], [-4.278, 11.005, 18.469], [-1.393, 0.725, 18.488], [-2.65, 2.964, 18.462], [-0.732, 10.02, 18.454], [-6.191, 3.937, 18.475], [-7.48, 6.18, 18.494], [-0.398, 4.257, 18.473], [-3.934, 5.239, 18.463], [-5.238, 7.476, 18.475], [2.304, 7.307, 20.461], [1.046, 9.552, 20.424], [-1.202, 8.26, 20.388], [-2.519, 10.506, 20.394], [-7.956, 4.417, 20.438], [-0.88, 2.506, 20.424], [-2.186, 4.762, 20.393], [-4.438, 3.457, 20.442], [-5.709, 5.716, 20.449], [1.384, 3.754, 20.455], [0.075, 6.015, 20.449], [-3.463, 7.002, 20.446], [-4.772, 9.231, 20.464]]}}, {"contact_face": "(100)", "contact_strains_percent": [3.6, 3.6], "area_angstrom2": 69.7, "formula": "As15Ga38Rh59Sb16", "electron_barrier_eV": 0.23, "hole_barrier_eV": 0.19, "interface_energy_J_per_m2": null, "rough_electron_barriers_at_the_semiconductors_upper_and_lower_faces_from_the_field_in_its_middle_eV": [0.13, 0.32], "depth_of_the_deepest_atom_whose_bonding_differs_from_the_bulks_angstrom": 4.2, "k_mesh": [4, 4, 1], "largest_force_eV_per_angstrom": 0.057, "relaxation_settled": true, "thickest_mixed_layer_angstrom": 2.7, "contact_atoms": 59, "contact_atoms_over_3.6_angstrom_from_the_semiconductors": 23, "structure_from_the_learned_potential": {"lattice_angstrom": [[8.351, 0.0, 0.0], [0.0, 8.351, 0.0], [-3.275, 3.462, 35.798]], "species": ["Rh", "Rh", "Rh", "Rh", "Rh", "Rh", "Rh", "Rh", "Rh", "Rh", "Rh", "Ga", "Rh", "Ga", "Ga", "Ga", "Rh", "Rh", "Ga", "Ga", "Rh", "Rh", "Sb", "Rh", "Sb", "Sb", "Sb", "Ga", "Ga", "Ga", "Ga", "As", "As", "As", "As", "Ga", "Ga", "Ga", "Ga", "Sb", "Sb", "Sb", "Sb", "Ga", "Ga", "Ga", "Ga", "As", "As", "As", "As", "Ga", "Ga", "Ga", "Ga", "Sb", "Sb", "Sb", "Sb", "Ga", "Ga", "Ga", "Ga", "As", "As", "As", "As", "Ga", "Ga", "Ga", "Ga", "Sb", "Sb", "Sb", "Sb", "Ga", "Rh", "Ga", "Ga", "As", "As", "Ga", "Rh", "Rh", "Rh", "Rh", "Rh", "Ga", "Ga", "Ga", "As", "Ga", "Rh", "Rh", "Rh", "Rh", "Rh", "Rh", "Rh", "Rh", "Rh", "Rh", "Rh", "Rh", "Rh", "Rh", "Rh", "Rh", "Rh", "Rh", "Rh", "Rh", "Rh", "Rh", "Rh", "Rh", "Rh", "Rh", "Rh", "Rh", "Rh", "Rh", "Rh", "Rh", "Rh", "Rh", "Rh", "Rh"], "cartesian_positions_angstrom": [[3.222, 5.029, -15.147], [3.221, 7.685, -15.142], [5.992, 4.998, -15.11], [5.998, 7.694, -15.124], [0.43, 7.725, -15.06], [0.437, 4.964, -15.02], [6.017, 2.174, -14.896], [0.45, 2.171, -14.83], [3.197, 2.172, -14.855], [7.355, 6.358, -13.09], [1.819, 6.37, -13.04], [3.087, 4.089, -12.969], [4.572, 6.391, -12.921], [3.177, 0.212, -12.907], [6.04, 4.176, -12.814], [6.011, 0.168, -12.815], [4.65, 2.144, -12.512], [7.435, 2.165, -12.493], [0.422, 4.309, -12.476], [0.438, 0.064, -12.579], [1.826, 2.138, -12.079], [4.425, 4.409, -10.846], [6.092, 6.425, -10.651], [0.308, 6.296, -10.607], [2.867, 6.423, -10.537], [3.653, 1.999, -10.185], [8.404, 2.099, -10.114], [0.111, 4.56, -8.894], [0.076, 8.007, -8.839], [4.093, 8.179, -8.69], [4.198, 4.228, -8.444], [6.272, 8.315, -7.394], [6.372, 4.211, -7.305], [2.045, -0.03, -7.249], [2.059, 4.21, -7.245], [6.259, 6.282, -5.924], [6.275, 2.066, -5.964], [2.089, 6.273, -5.872], [2.08, 2.082, -5.912], [8.351, 6.264, -4.326], [0.0, 2.088, -4.326], [4.176, 6.264, -4.326], [4.176, 2.088, -4.326], [0.0, 0.0, -2.748], [0.0, 4.176, -2.748], [4.176, 0.0, -2.748], [4.176, 4.176, -2.748], [6.264, 8.351, -1.374], [6.264, 4.176, -1.374], [2.088, 0.0, -1.374], [2.088, 4.176, -1.374], [6.264, 6.264, 0.0], [6.264, 2.088, 0.0], [2.088, 6.264, 0.0], [2.088, 2.088, 0.0], [8.351, 6.264, 1.579], [0.0, 2.088, 1.579], [4.176, 6.264, 1.579], [4.176, 2.088, 1.579], [0.0, 0.0, 3.158], [0.0, 4.176, 3.158], [4.176, 0.0, 3.158], [4.176, 4.176, 3.158], [6.264, 8.351, 4.531], [6.264, 4.176, 4.531], [2.088, 0.0, 4.531], [2.088, 4.176, 4.531], [6.174, 6.281, 5.963], [6.296, 2.098, 5.864], [2.006, 6.275, 6.038], [2.132, 2.059, 5.822], [4.206, 1.607, 7.382], [0.059, 1.978, 7.417], [4.147, 6.801, 7.63], [8.194, 6.537, 7.724], [1.398, 4.36, 8.699], [8.123, 0.204, 9.346], [5.702, 0.685, 9.609], [3.331, 2.953, 9.59], [5.292, 5.497, 9.897], [2.224, 0.012, 10.023], [8.024, 2.806, 9.974], [7.883, 5.37, 10.139], [4.023, 1.223, 11.359], [1.293, 1.659, 11.504], [4.128, 4.119, 11.54], [6.842, 1.48, 11.637], [7.036, 7.294, 11.598], [1.473, 4.177, 11.686], [4.294, 7.024, 11.726], [1.418, 7.13, 12.08], [6.676, 4.04, 11.883], [8.251, 5.586, 13.141], [2.793, 5.649, 13.339], [8.321, 0.131, 13.487], [5.505, 0.05, 13.495], [2.77, 0.147, 13.547], [2.74, 2.801, 13.502], [5.4, 2.717, 13.527], [5.511, 5.643, 13.48], [8.314, 2.812, 13.562], [1.359, 1.464, 15.418], [1.334, 6.99, 15.26], [1.339, 4.254, 15.269], [6.882, 1.474, 15.378], [6.926, 7.008, 15.246], [6.91, 4.251, 15.27], [4.126, 1.473, 15.448], [4.116, 7.02, 15.309], [4.119, 4.254, 15.288], [8.287, -0.008, 17.162], [8.291, 5.631, 17.105], [8.281, 2.916, 17.148], [5.537, -0.018, 17.137], [5.523, 5.65, 17.133], [5.524, 2.957, 17.181], [2.721, -0.041, 17.158], [2.722, 5.639, 17.145], [2.745, 2.961, 17.167], [6.889, 6.974, 19.063], [6.89, 4.314, 19.065], [6.857, 1.458, 18.898], [4.144, 6.982, 19.07], [4.143, 4.307, 19.064], [4.147, 1.441, 18.887], [1.325, 6.962, 19.044], [1.33, 4.301, 19.038], [1.361, 1.461, 18.864]]}, "structure_relaxed_in_r2scan": {"lattice_angstrom": [[8.351, 0.0, 0.0], [0.0, 8.351, 0.0], [-3.288, 3.443, 35.864]], "species": ["Rh", "Rh", "Rh", "Rh", "Rh", "Rh", "Rh", "Rh", "Rh", "Rh", "Rh", "Ga", "Rh", "Ga", "Ga", "Ga", "Rh", "Rh", "Ga", "Ga", "Rh", "Rh", "Sb", "Rh", "Sb", "Sb", "Sb", "Ga", "Ga", "Ga", "Ga", "As", "As", "As", "As", "Ga", "Ga", "Ga", "Ga", "Sb", "Sb", "Sb", "Sb", "Ga", "Ga", "Ga", "Ga", "As", "As", "As", "As", "Ga", "Ga", "Ga", "Ga", "Sb", "Sb", "Sb", "Sb", "Ga", "Ga", "Ga", "Ga", "As", "As", "As", "As", "Ga", "Ga", "Ga", "Ga", "Sb", "Sb", "Sb", "Sb", "Ga", "Rh", "Ga", "Ga", "As", "As", "Ga", "Rh", "Rh", "Rh", "Rh", "Rh", "Ga", "Ga", "Ga", "As", "Ga", "Rh", "Rh", "Rh", "Rh", "Rh", "Rh", "Rh", "Rh", "Rh", "Rh", "Rh", "Rh", "Rh", "Rh", "Rh", "Rh", "Rh", "Rh", "Rh", "Rh", "Rh", "Rh", "Rh", "Rh", "Rh", "Rh", "Rh", "Rh", "Rh", "Rh", "Rh", "Rh", "Rh", "Rh", "Rh", "Rh"], "cartesian_positions_angstrom": [[3.253, 5.037, -15.178], [3.245, 7.71, -15.137], [6.029, 5.006, -15.133], [6.036, 7.723, -15.13], [0.456, 7.748, -15.087], [0.478, 4.987, -15.043], [6.058, 2.204, -14.892], [0.473, 2.2, -14.827], [3.224, 2.181, -14.867], [7.399, 6.401, -13.117], [1.838, 6.409, -13.028], [3.099, 4.119, -13.008], [4.619, 6.368, -13.027], [3.218, 0.222, -12.897], [6.048, 4.214, -12.825], [5.997, 0.182, -12.826], [4.66, 2.178, -12.513], [7.45, 2.184, -12.564], [0.438, 4.297, -12.614], [0.476, 0.13, -12.709], [1.846, 2.168, -12.064], [4.405, 4.466, -10.874], [6.05, 6.511, -10.684], [0.263, 6.235, -10.635], [2.806, 6.434, -10.512], [3.666, 2.017, -10.185], [8.384, 2.063, -10.152], [0.082, 4.526, -8.887], [0.06, 7.952, -8.839], [4.093, 8.184, -8.7], [4.19, 4.25, -8.471], [6.266, 8.299, -7.377], [6.368, 4.19, -7.297], [2.036, -0.029, -7.257], [2.045, 4.197, -7.248], [6.256, 6.267, -5.915], [6.274, 2.051, -5.953], [2.087, 6.267, -5.874], [2.078, 2.078, -5.91], [8.351, 6.264, -4.326], [0.0, 2.088, -4.326], [4.176, 6.264, -4.326], [4.176, 2.088, -4.326], [0.0, 0.0, -2.748], [0.0, 4.176, -2.748], [4.176, 0.0, -2.748], [4.176, 4.176, -2.748], [6.264, 8.351, -1.374], [6.264, 4.176, -1.374], [2.088, 0.0, -1.374], [2.088, 4.176, -1.374], [6.264, 6.264, 0.0], [6.264, 2.088, 0.0], [2.088, 6.264, 0.0], [2.088, 2.088, 0.0], [8.351, 6.264, 1.579], [0.0, 2.088, 1.579], [4.176, 6.264, 1.579], [4.176, 2.088, 1.579], [0.0, 0.0, 3.158], [0.0, 4.176, 3.158], [4.176, 0.0, 3.158], [4.176, 4.176, 3.158], [6.264, 8.351, 4.531], [6.264, 4.176, 4.531], [2.088, 0.0, 4.531], [2.088, 4.176, 4.531], [6.191, 6.288, 5.951], [6.276, 2.094, 5.879], [2.009, 6.289, 6.032], [2.114, 2.054, 5.831], [4.181, 1.59, 7.417], [0.045, 1.953, 7.423], [4.161, 6.821, 7.598], [8.203, 6.587, 7.679], [1.413, 4.409, 8.727], [8.107, 0.194, 9.354], [5.691, 0.676, 9.645], [3.197, 2.87, 9.714], [5.282, 5.498, 9.88], [2.233, -0.052, 10.035], [8.028, 2.828, 9.949], [7.858, 5.431, 10.09], [4.052, 1.231, 11.428], [1.307, 1.661, 11.472], [4.133, 4.152, 11.56], [6.882, 1.485, 11.633], [7.019, 7.275, 11.645], [1.489, 4.172, 11.724], [4.284, 7.003, 11.752], [1.437, 7.14, 12.06], [6.693, 4.056, 11.852], [8.28, 5.584, 13.158], [2.789, 5.665, 13.38], [8.346, 0.128, 13.483], [5.534, 0.059, 13.5], [2.77, 0.119, 13.552], [2.762, 2.802, 13.499], [5.447, 2.749, 13.525], [5.535, 5.654, 13.495], [8.333, 2.831, 13.52], [1.372, 1.477, 15.408], [1.344, 7.001, 15.28], [1.35, 4.243, 15.286], [6.923, 1.464, 15.368], [6.932, 7.017, 15.28], [6.934, 4.255, 15.271], [4.132, 1.467, 15.414], [4.148, 7.021, 15.329], [4.129, 4.249, 15.308], [8.311, -0.006, 17.18], [8.306, 5.626, 17.137], [8.292, 2.903, 17.16], [5.549, 0.015, 17.169], [5.543, 5.642, 17.154], [5.544, 2.931, 17.19], [2.735, -0.02, 17.182], [2.731, 5.635, 17.17], [2.771, 2.942, 17.191], [6.906, 6.975, 19.08], [6.91, 4.298, 19.089], [6.889, 1.467, 18.946], [4.164, 7.0, 19.078], [4.162, 4.301, 19.08], [4.154, 1.443, 18.939], [1.344, 6.968, 19.058], [1.339, 4.281, 19.062], [1.376, 1.473, 18.928]]}}, {"contact_face": "(100)", "contact_strains_percent": [-1.7, -1.7], "area_angstrom2": 69.7, "formula": "As16Ga32Rh69Sb17", "electron_barrier_eV": 0.2, "hole_barrier_eV": 0.21, "interface_energy_J_per_m2": null, "rough_electron_barriers_at_the_semiconductors_upper_and_lower_faces_from_the_field_in_its_middle_eV": [0.34, 0.07], "depth_of_the_deepest_atom_whose_bonding_differs_from_the_bulks_angstrom": 5.8, "k_mesh": [4, 4, 1], "largest_force_eV_per_angstrom": 0.109, "relaxation_settled": true, "thickest_mixed_layer_angstrom": 4.4, "contact_atoms": 69, "contact_atoms_over_3.6_angstrom_from_the_semiconductors": 32, "structure_from_the_learned_potential": {"lattice_angstrom": [[8.351, 0.0, 0.0], [0.0, 8.351, 0.0], [-1.485, 4.428, 36.139]], "species": ["Rh", "Rh", "Rh", "Rh", "Rh", "Rh", "Rh", "Rh", "Rh", "Rh", "Ga", "Ga", "Ga", "Rh", "Rh", "Rh", "Rh", "Rh", "Rh", "Rh", "Ga", "Sb", "Sb", "Sb", "Sb", "Rh", "Ga", "Ga", "Ga", "Ga", "As", "As", "As", "As", "Ga", "Ga", "Ga", "Ga", "Sb", "Sb", "Sb", "Sb", "Ga", "Ga", "Ga", "Ga", "As", "As", "As", "As", "Ga", "Ga", "Ga", "Ga", "Sb", "Sb", "Sb", "Sb", "Ga", "Ga", "Ga", "Ga", "As", "As", "As", "As", "Ga", "Ga", "Ga", "Ga", "Sb", "Sb", "Sb", "Rh", "Sb", "Ga", "Sb", "Rh", "Ga", "As", "Ga", "Rh", "As", "As", "Rh", "Rh", "Rh", "Rh", "Ga", "Rh", "Rh", "Rh", "Rh", "As", "Rh", "Rh", "Rh", "Rh", "Rh", "Rh", "Rh", "Rh", "Rh", "Rh", "Rh", "Rh", "Rh", "Rh", "Rh", "Rh", "Rh", "Rh", "Rh", "Rh", "Rh", "Rh", "Rh", "Rh", "Rh", "Rh", "Rh", "Rh", "Rh", "Rh", "Rh", "Rh", "Rh", "Rh", "Rh", "Rh", "Rh", "Rh", "Rh", "Rh"], "cartesian_positions_angstrom": [[1.681, 5.652, -14.787], [0.034, 2.285, -14.752], [0.866, 8.15, -14.747], [6.713, 7.296, -14.71], [3.348, 0.638, -14.691], [5.046, 3.97, -14.68], [4.21, 6.464, -14.67], [5.856, 1.471, -14.667], [2.522, 3.131, -14.667], [7.534, 4.804, -14.651], [7.515, 0.552, -12.907], [0.837, 3.948, -12.871], [2.578, 7.409, -12.849], [4.182, 2.344, -12.811], [5.894, 5.598, -12.768], [3.148, 4.891, -12.667], [0.189, 6.53, -12.615], [5.044, 8.145, -12.592], [6.893, 2.977, -12.517], [1.509, 1.418, -12.449], [5.024, 3.942, -11.132], [3.514, 1.023, -10.759], [6.717, 7.069, -10.758], [1.622, 5.725, -10.601], [8.301, 2.193, -10.456], [4.199, 6.273, -10.461], [8.042, 0.095, -8.742], [0.321, 4.186, -8.714], [4.344, 4.708, -8.617], [4.002, 7.829, -8.561], [6.08, 8.435, -7.242], [6.448, 4.266, -7.362], [1.884, -0.093, -7.337], [2.297, 4.101, -7.253], [6.281, 6.318, -5.909], [6.257, 2.186, -5.915], [2.068, 6.212, -5.904], [2.098, 1.991, -5.918], [8.351, 6.264, -4.326], [0.0, 2.088, -4.326], [4.176, 6.264, -4.326], [4.176, 2.088, -4.326], [0.0, 0.0, -2.748], [0.0, 4.176, -2.748], [4.176, 0.0, -2.748], [4.176, 4.176, -2.748], [6.264, 8.351, -1.374], [6.264, 4.176, -1.374], [2.088, 0.0, -1.374], [2.088, 4.176, -1.374], [6.264, 6.264, 0.0], [6.264, 2.088, 0.0], [2.088, 6.264, 0.0], [2.088, 2.088, 0.0], [8.351, 6.264, 1.579], [0.0, 2.088, 1.579], [4.176, 6.264, 1.579], [4.176, 2.088, 1.579], [0.0, 0.0, 3.158], [0.0, 4.176, 3.158], [4.176, 0.0, 3.158], [4.176, 4.176, 3.158], [6.264, 8.351, 4.531], [6.264, 4.176, 4.531], [2.088, 0.0, 4.531], [2.088, 4.176, 4.531], [6.468, 6.37, 6.032], [6.272, 2.071, 5.924], [1.991, 6.453, 6.15], [2.112, 2.056, 5.881], [0.143, 4.546, 6.959], [0.009, 1.23, 7.398], [4.275, 6.44, 7.579], [8.335, 7.032, 7.742], [4.136, 1.773, 7.593], [6.484, 7.793, 9.332], [7.668, 5.142, 9.552], [3.991, 8.261, 9.442], [1.452, 7.576, 9.651], [2.537, 5.013, 9.858], [2.821, 2.236, 9.931], [5.033, 5.573, 9.982], [5.375, 3.128, 9.941], [8.342, 1.716, 10.158], [1.044, 3.514, 11.286], [2.758, 6.688, 11.625], [1.801, 0.822, 11.629], [7.499, 8.354, 11.62], [5.086, 7.667, 11.748], [6.869, 2.64, 11.82], [4.41, 1.706, 11.758], [3.568, 4.179, 11.867], [8.535, 5.951, 11.84], [6.086, 5.041, 12.158], [2.695, 2.545, 13.686], [1.886, 5.064, 13.698], [8.592, 1.697, 13.68], [1.051, 7.569, 13.685], [4.374, 5.92, 13.75], [3.522, 8.409, 13.719], [7.793, 4.191, 13.765], [6.058, 0.887, 13.758], [6.884, 6.769, 13.732], [5.213, 3.356, 13.813], [1.881, 0.878, 15.664], [7.75, 8.411, 15.652], [5.223, 7.56, 15.632], [2.693, 6.737, 15.656], [1.076, 3.366, 15.645], [6.917, 2.548, 15.665], [4.375, 1.694, 15.668], [8.572, 5.891, 15.645], [6.056, 5.058, 15.672], [3.536, 4.213, 15.66], [8.571, 1.703, 17.596], [6.047, 0.889, 17.579], [3.548, 8.39, 17.59], [1.053, 7.554, 17.593], [7.722, 4.215, 17.57], [5.217, 3.396, 17.587], [2.719, 2.554, 17.598], [6.892, 6.744, 17.588], [4.383, 5.892, 17.58], [1.867, 5.047, 17.58], [6.884, 2.549, 19.524], [4.385, 1.707, 19.486], [1.895, 0.873, 19.545], [7.728, 8.395, 19.507], [6.03, 5.051, 19.513], [3.544, 4.222, 19.547], [1.066, 3.394, 19.51], [5.216, 7.568, 19.544], [2.721, 6.732, 19.496], [8.564, 5.894, 19.522]]}, "structure_relaxed_in_r2scan": {"lattice_angstrom": [[8.351, 0.0, 0.0], [0.0, 8.351, 0.0], [-1.475, 4.439, 36.152]], "species": ["Rh", "Rh", "Rh", "Rh", "Rh", "Rh", "Rh", "Rh", "Rh", "Rh", "Ga", "Ga", "Ga", "Rh", "Rh", "Rh", "Rh", "Rh", "Rh", "Rh", "Ga", "Sb", "Sb", "Sb", "Sb", "Rh", "Ga", "Ga", "Ga", "Ga", "As", "As", "As", "As", "Ga", "Ga", "Ga", "Ga", "Sb", "Sb", "Sb", "Sb", "Ga", "Ga", "Ga", "Ga", "As", "As", "As", "As", "Ga", "Ga", "Ga", "Ga", "Sb", "Sb", "Sb", "Sb", "Ga", "Ga", "Ga", "Ga", "As", "As", "As", "As", "Ga", "Ga", "Ga", "Ga", "Sb", "Sb", "Sb", "Rh", "Sb", "Ga", "Sb", "Rh", "Ga", "As", "Ga", "Rh", "As", "As", "Rh", "Rh", "Rh", "Rh", "Ga", "Rh", "Rh", "Rh", "Rh", "As", "Rh", "Rh", "Rh", "Rh", "Rh", "Rh", "Rh", "Rh", "Rh", "Rh", "Rh", "Rh", "Rh", "Rh", "Rh", "Rh", "Rh", "Rh", "Rh", "Rh", "Rh", "Rh", "Rh", "Rh", "Rh", "Rh", "Rh", "Rh", "Rh", "Rh", "Rh", "Rh", "Rh", "Rh", "Rh", "Rh", "Rh", "Rh", "Rh", "Rh"], "cartesian_positions_angstrom": [[1.672, 5.65, -14.768], [0.038, 2.29, -14.754], [0.87, 8.151, -14.738], [6.724, 7.299, -14.725], [3.344, 0.629, -14.695], [5.042, 3.968, -14.684], [4.214, 6.466, -14.69], [5.844, 1.468, -14.669], [2.527, 3.139, -14.668], [7.524, 4.794, -14.655], [7.524, 0.546, -12.917], [0.838, 3.945, -12.882], [2.559, 7.403, -12.876], [4.176, 2.356, -12.812], [5.868, 5.57, -12.779], [3.196, 4.875, -12.677], [0.13, 6.492, -12.633], [5.056, 8.136, -12.608], [6.868, 2.963, -12.53], [1.532, 1.453, -12.442], [5.047, 3.917, -11.103], [3.524, 0.979, -10.784], [6.712, 7.07, -10.771], [1.627, 5.716, -10.645], [8.304, 2.198, -10.474], [4.212, 6.249, -10.457], [8.024, 0.116, -8.752], [0.332, 4.19, -8.728], [4.349, 4.728, -8.599], [4.025, 7.803, -8.553], [6.089, 8.439, -7.227], [6.461, 4.264, -7.361], [1.89, -0.083, -7.354], [2.288, 4.106, -7.242], [6.281, 6.315, -5.907], [6.264, 2.197, -5.915], [2.066, 6.224, -5.904], [2.091, 1.987, -5.923], [8.351, 6.264, -4.326], [0.0, 2.088, -4.326], [4.176, 6.264, -4.326], [4.176, 2.088, -4.326], [0.0, 0.0, -2.748], [0.0, 4.176, -2.748], [4.176, 0.0, -2.748], [4.176, 4.176, -2.748], [6.264, 8.351, -1.374], [6.264, 4.176, -1.374], [2.088, 0.0, -1.374], [2.088, 4.176, -1.374], [6.264, 6.264, 0.0], [6.264, 2.088, 0.0], [2.088, 6.264, 0.0], [2.088, 2.088, 0.0], [8.351, 6.264, 1.579], [0.0, 2.088, 1.579], [4.176, 6.264, 1.579], [4.176, 2.088, 1.579], [0.0, 0.0, 3.158], [0.0, 4.176, 3.158], [4.176, 0.0, 3.158], [4.176, 4.176, 3.158], [6.264, 8.351, 4.531], [6.264, 4.176, 4.531], [2.088, 0.0, 4.531], [2.088, 4.176, 4.531], [6.397, 6.365, 6.032], [6.235, 2.071, 5.957], [2.005, 6.486, 6.166], [2.092, 2.054, 5.888], [0.104, 4.668, 6.909], [-0.014, 1.243, 7.399], [4.251, 6.434, 7.616], [8.332, 7.061, 7.819], [4.097, 1.77, 7.578], [6.47, 7.77, 9.374], [7.63, 5.094, 9.554], [4.003, 8.267, 9.47], [1.413, 7.595, 9.737], [2.505, 5.057, 9.882], [2.86, 2.274, 9.936], [5.006, 5.534, 10.012], [5.446, 3.091, 9.884], [8.368, 1.735, 10.151], [1.055, 3.508, 11.28], [2.76, 6.706, 11.683], [1.846, 0.865, 11.66], [7.561, 8.363, 11.598], [5.107, 7.689, 11.78], [6.89, 2.61, 11.829], [4.423, 1.752, 11.761], [3.542, 4.221, 11.905], [8.538, 5.955, 11.819], [6.114, 5.034, 12.179], [2.713, 2.557, 13.719], [1.882, 5.08, 13.696], [8.604, 1.716, 13.706], [1.05, 7.584, 13.676], [4.393, 5.927, 13.773], [3.536, 8.433, 13.713], [7.81, 4.202, 13.778], [6.067, 0.911, 13.756], [6.894, 6.795, 13.732], [5.217, 3.372, 13.786], [1.883, 0.886, 15.668], [7.761, 8.417, 15.656], [5.231, 7.586, 15.635], [2.699, 6.753, 15.655], [1.075, 3.371, 15.658], [6.924, 2.562, 15.664], [4.385, 1.719, 15.67], [8.582, 5.902, 15.648], [6.069, 5.075, 15.651], [3.536, 4.232, 15.653], [8.577, 1.708, 17.618], [6.058, 0.902, 17.588], [3.562, 8.404, 17.586], [1.066, 7.551, 17.595], [7.729, 4.228, 17.57], [5.224, 3.414, 17.59], [2.731, 2.564, 17.614], [6.893, 6.749, 17.601], [4.398, 5.911, 17.571], [1.879, 5.056, 17.593], [6.902, 2.562, 19.536], [4.399, 1.717, 19.505], [1.899, 0.88, 19.55], [7.742, 8.398, 19.529], [6.035, 5.06, 19.534], [3.552, 4.238, 19.54], [1.072, 3.407, 19.536], [5.227, 7.576, 19.547], [2.734, 6.74, 19.513], [8.567, 5.901, 19.529]]}}], "notes_on_the_results": {"why_null": "Values of interface_energy_J_per_m2 and interface_energy_with_no_reservoir_J_per_m2 that aren't known to be sound are left out.", "notes": ["at electron barriers under 0.19 eV the Fermi level is inside r²SCAN's own conduction band, whose electrons may hold the barrier up", "in all of its cells the two crystals have mixed, so the interface isn't abrupt: the barrier there is that of the mixed layer found, and not of the contact's own crystal and face, and the interface energy includes the heat of that reaction, as far as this thin cell and short search let it go", "the search could add or remove atoms at the chemical potentials given, as if from a reservoir", "along (001) this ordered alloy is a stack of pure planes, and the search tried only three of each face's four endings, so which parent compound's layer meets the contact, and a surplus of up to a plane, may come from that limit or from only a slight preference"]}, "run_times": ["structure search with the learned potential PET-MAD, 4 runs (128 to 182 atoms): 580 to 838 s each on 16 vCPUs (AMD EPYC, Intel Xeon).", "r²SCAN relaxation in our DFT code, 3 runs (128 to 182 atoms): 143 to 341 s each on 16 vCPUs (AMD EPYC, Intel Xeon).", "r²SCAN single point in our DFT code (182 atoms): 830 s on 60 vCPUs (AMD EPYC).", "r²SCAN single point in our DFT code, 2 runs (128 to 134 atoms): 327 to 352 s each on 16 vCPUs (AMD EPYC, Intel Xeon)."]}